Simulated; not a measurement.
{"formula": "Cd2TeS", "space_group": "R3m", "property": "Raman spectrum", "method": {"name": "harmonic modes at Γ, from force constants by displacements in r²SCAN+rVV10, and Born charges and Raman tensors by perturbation theory in r²SCAN, with Placzek's formula for a powder's areas at 532 nm and 300 K, off resonance", "program": "The DFT code, with our own scripts for the modes, their symmetries and their areas", "known_error": "In our tests on 40 insulators, half of 110 measured Raman lines were met within 1.4%, and nine in ten within 7%."}, "notes": ["Strongest means of largest area. Widths aren't calculated, and a narrow line may stand taller.", "Only a few kinds of bond are examined in naming a mode's motion, so it may also stretch others.", "Stability away from Γ wasn't calculated.", "The values leave out spin–orbit coupling.", "The remaining notes are on the crystal's structure and ground state.", "The ground state's two gaps alone don't show whether spin–orbit coupling has inverted the bands.", "With spin–orbit coupling a gap in r²SCAN+rVV10 is usually too narrow, unless the bands are inverted, so it needn't be nearer the real one than the gap without."], "caution": "Some of these results are doubtful; see the notes after them.", "values": {"lines_allowed_by_symmetry": 6, "strongest_line_cm-1": null, "strongest_line_percent_of_area": null, "strongest_line_efficiency_1e-9_per_cm_per_sr": null, "total_efficiency_1e-9_per_cm_per_sr": null, "lines": [{"frequency_cm-1": 31, "symmetry": "E", "area_percent_of_strongest": null, "kinetic_energy_and_motion": "Cd 72%, Te 18%"}, {"frequency_cm-1": 124, "symmetry": "A1", "area_percent_of_strongest": null, "kinetic_energy_and_motion": "Cd 95%"}, {"frequency_cm-1": 149, "symmetry": "A1", "area_percent_of_strongest": null, "kinetic_energy_and_motion": "Te 65%, Cd 35%"}, {"frequency_cm-1": 153, "symmetry": "E", "area_percent_of_strongest": null, "kinetic_energy_and_motion": "Cd 51%, Te 49%"}, {"frequency_cm-1": 208, "symmetry": "E", "area_percent_of_strongest": null, "kinetic_energy_and_motion": "S 81%, Cd 18%; stretches Cd–S"}, {"frequency_cm-1": 261, "symmetry": "A1", "area_percent_of_strongest": null, "kinetic_energy_and_motion": "S 86%; stretches Cd–S"}], "optical_modes_by_where_symmetry_allows_them": {"Raman and infrared": "3A1 + 3E"}, "mean_electronic_permittivity": 6.88}, "structure": {"cell": {"a": 4.365, "c": 21.5}, "sites": [["Cd", "3a", 0, 0, 0], ["Cd", "3a", 0, 0, 0.4827], ["Te", "3a", 0, 0, 0.6138], ["S", "3a", 0, 0, 0.1175]], "relaxed_in": "r²SCAN+rVV10", "starting_structure": "a calculated one from the Alexandria database"}, "ground_state": {"method": "r²SCAN+rVV10", "program": "dft", "energy_above_hull_meV_per_atom": 52, "magnetic_order": "none"}, "notes_on_the_results": {"notes": ["In r²SCAN+rVV10 the least direct gap is only 0.42 eV, under our limit of 0.7 eV, below which a response of third order depends strongly on the gap, and may not be converged. So the lines' areas are unsettled, and nothing that rests on them counts as a value.", "Its lines under 50 cm⁻¹ aren't counted among the strongest, in the shares or in the efficiencies. They lie close to the laser's own line, and their areas go nearly as the inverse square of an unsure frequency. As calculated, and in percent of the strongest line above 50 cm⁻¹, the area is 7 at 31 cm⁻¹.", "By the unsettled areas, the line of largest area above 50 cm⁻¹, at 124 cm⁻¹ and of symmetry A1, has an efficiency of 6287 × 10⁻⁹ per cm and steradian, and 91% of the area of all the transverse lines above 50 cm⁻¹. Together, they have 6894 × 10⁻⁹ per cm and steradian.", "In the vibration at 124 cm⁻¹, with the largest move of an atom taken as 0.1 Å, the first-order changes of length include +0.03 to +0.04 Å for Cd–S (2.53 to 2.61 Å long, and changing most at 2.61) and −0.09 to −0.04 Å for Cd–Te (2.77 to 2.82 Å long, and changing most at 2.82).", "For the three strongest lines above 50 cm⁻¹ by the unsettled areas, the sites with at least 15% of the kinetic energy are: Cd2 (52%) and Cd1 (42%) in the A1 line at 124 cm⁻¹; S (81%) and Cd2 (18%) in the E line at 208 cm⁻¹; Cd1 (51%) and Te (49%) in the E line at 153 cm⁻¹. An element's sites are numbered in the structure's order.", "With a least direct gap of only 0.42 eV in r²SCAN+rVV10, the Raman strengths are rough, and in our test a gap of 1.2 eV gave ZnO the wrong strongest line. They grow fast as a gap narrows, so any error in the gap shows in them, and a laser of 2.33 eV that is near the real gap, or above it, gives other strengths, by resonance.", "Polar modes are given at their transverse frequencies, with only the Raman area that is scattered within about 15 cm⁻¹ of those. Their longitudinal and oblique waves scatter at other frequencies, up to 288 cm⁻¹, and are left out of the lines, the total and the shares.", "The remaining notes are on the crystal's structure and ground state.", "Another structure of this formula, one from Alexandria in space group I-42d, lies 33 meV per atom below the crystal.", "In r²SCAN+rVV10, a gap as narrow as this crystal's is often half the real one, or less."]}, "run_times": {"this_property": ["r²SCAN+rVV10 finite-difference Γ-point phonons with their ground state (4 atoms, 392 k-points): 27 s on 16 vCPUs (AMD EPYC).", "r²SCAN DFPT permittivity and Born charges with their ground state (4 atoms, 392 k-points, further k-points of its own for the field's response): 26 s on 16 vCPUs (AMD EPYC).", "r²SCAN DFPT Raman tensors and χ⁽²⁾ with their ground state (4 atoms, 6×6×6 k-mesh, 10×10×10 k-mesh for the density and further k-points of its own for the field's response): 3.0 min on 16 vCPUs (AMD EPYC).", "Together these used 63 vCPU-minutes."]}}